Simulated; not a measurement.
{"title": "On α-cristobalite SiO₂(101) with 4.9 F per nm², PCl₃ hands one Cl to one Si atom, and leaves with one of the surface's halogen atoms", "sort": "barrier of a ligand exchange", "process": "A model of a step in thermal atomic layer etching. Materials and reagents are varied systematically, so this pair needn't be a known or workable etch.", "equation": "F* + PCl₃ → Cl* + PFCl₂", "notation": "A star marks what is bound to the surface. Each gas is the one written molecule, though some would condense or form dimers, as those of Al and Ga do strongly.", "surface": "α-cristobalite SiO₂(101) with 4.9 F per nm². The reacting atom is one of the top Si atoms, chosen for its bonds to F. It starts with 3 O and 1 F as neighbours, of which 1 F is terminal. Only paths that hand the ligand to that atom were searched.", "series": [{"series": "On fluorides and fluorinated surfaces, PCl₃ hands one Cl to a metal atom, and leaves with one of the surface's halogen atoms", "what_changes": "the surface", "here": "α-cristobalite SiO₂(101) with 4.9 F per nm²"}, {"series": "On α-cristobalite SiO₂(101) with 4.9 F per nm², a reagent hands one Cl to one Si atom, and leaves with one of the surface's halogen atoms", "what_changes": "the reagent", "here": "PCl₃"}, {"series": "On α-cristobalite SiO₂(101) with 4.9 F per nm², MCl₃ hands one Cl to one Si atom, and leaves with one of the surface's halogen atoms", "what_changes": "the central atom M", "here": "P"}], "method": {"slab": "The slab was cut from the bulk crystal, with two sheets of tetrahedra. Its lowest layers are held at the bulk's places, and their cut bonds are capped with H. Its top was annealed with the learned potential PET-MAD-S 1.6, and r²SCAN+rVV10 then chose among several forms. For this record DFT relaxed all but the 40 held atoms of the slab's 104 (Si₃₂H₈O₅₆F₈), in a periodic cell of 12.86 by 12.86 Å at 99° (1.63 nm²) that is 25 Å high.", "dft": "Plane-wave PAW DFT, with a cutoff of 570 eV (around which the plane waves fade out), the Γ point alone, Gaussian smearing of 0.02 eV and a dipole correction. Each gas is one molecule in a box, at the same cutoff. Structures were converged on r²SCAN+rVV10's own forces, to 0.03 eV/Å unless a doubt says otherwise, by our optimiser, in which a learned potential only chooses the next point. Each energy is then a single point with a search for lower electronic states, magnetic ones included. The values in HSE06-D3(BJ), rev-vdW-DF2, RPBE and ωB97M-V are such single points on r²SCAN+rVV10's structures, and not those methods' own minima or saddles. RPBE has no dispersion term, so can put a state that dispersion binds, as it does a large adsorbed molecule, far too high.", "search": "Paths were searched with the potential PET-MAD (PET-MAD-S 1.6, learned from r²SCAN without spin), with D3(BJ) added. From 3 choices of reacting atoms it relaxed 224 poses with the bonds half made, tried to climb from 36 of them to saddles, and drove the bonds from 20 other starts, and found 33 paths, repeats included. 6 of the lowest paths were then tried in DFT. The record gives one that runs downhill from the gas if there is one, and otherwise the lowest, preferring those without side reactions. Each saddle has a negative curvature in DFT, and was followed down on both sides. A lower path, or another reaction altogether, may exist. Any barrier between the gas and the path's start wasn't searched for in DFT. Where a path's products lie above its saddle, it was ranked mostly by their energy in the potential. The potential also searched for deeper bound states, from about 30 starts in which the ligand had already passed. By the potential, none was deep enough for its rise to the products to exceed the path's largest.", "clusters": "A value “on a cluster” is the slab's in ωB97M-V, plus the named method's less ωB97M-V's on H3Cl3FO3PSi, which is cut from each structure around the reacting atoms, with H on its 3 cut bonds. A gas is its own cluster. Those runs are the DFT code's, all-electron and scalar-relativistic, with the functionals in x2c-TZVPPall with added diffuse functions, and with no counterpoise correction. CCSD(T) is on restricted Hartree–Fock orbitals, with a frozen core and frozen natural orbitals, in x2c-TZVPPall, and MP2 adds the step to x2c-QZVPPall with diffuse functions, without extrapolating. Whatever the cluster leaves out, such as most of a molecule's binding by dispersion, stays the hybrid's. As a test of the cut, the change from r²SCAN+rVV10 to ωB97M-V in the barrier differs by 0.05 eV between cluster and slab, or 2% of that value.", "zero_point_terms": "They are harmonic, from the vibrations of 9 atoms at and around the reacting bonds, with all the others held.", "warnings": "The optimiser's points go through the program's interface for dynamics, which can warn of a trajectory's energy whenever the search jumps to an unrelated structure. A real change of electronic state at a given structure shows against its single point, and is then listed as a doubt."}, "known_errors": ["This sort missed our check against the temperatures at which chlorosilanes begin to exchange Cl for F on fluoride powders, which tests only an order. Over 14 cases, the path's highest point over the free reagent in r²SCAN+rVV10 put 16 of 22 like pairs (73%) in the measured order, where the mark was 75% and chance gives 50%. No other reagent or sort of surface was tested. Si(CH₃)₄, which doesn't react, lay above SiCl₄ on 5 of the 5 fluorides that have both values, where the mark was 5 of 6. No single step's measured barrier was found.", "A search with twice the effort and another seed led DFT to a highest saddle or a product over 0.1 eV lower in 8 of 28 repeated cases (by up to 1.19 eV), and to another sort of outcome in 3. On bare oxides alone, it found a lower one in 4 of 7. A finer k-mesh changed 14 cases' energies by 0.003 eV on average (0.4% of their mean size), and by at most 0.01.", "Molecules and crystals passed our check of the changes between like cases, against measured or tabulated enthalpies, which include the vibrations that these energies lack. r²SCAN+rVV10's mean errors, with their shares of the enthalpies' mean size, were 0.17 eV (5%) for 19 sublimations of halides, 0.10 eV (9%) for 13 gaseous dimers and adducts, 0.31 eV (33%) for 9 gas reactions that each exchange two to four F for Cl (half of it from InF₃ alone) and 0.33 eV (35%) for 4 reactions that form gaseous acetylacetonates. In the first two groups its values mostly lie above the enthalpies. On r²SCAN+rVV10's structures the four shares were 4, 8, 50 and 52% in HSE06-D3(BJ); 11, 10, 39 and 46% in rev-vdW-DF2; 43, 42, 41 and 53% in RPBE; 4, 5, 35 and 24% in ωB97M-V.", "Energies are electronic ones, extrapolated to no smearing, with no zero-point, thermal or entropy terms and no spin–orbit coupling. They hold for this slab and coverage, and the slab's size wasn't varied for this case."], "reacting_bonds": {"site_and_mechanism": "P goes to a terminal F of the same Si atom", "bonds_to_form": ["Cl106–Si82", "P105–F102"], "bonds_to_break": ["P105–Cl106"], "bonds_free_to_break_or_stay": ["F102–Si82"]}, "outcome": "One saddle was found on the path.", "values": [{"quantity": "barrier", "definition": "The energy of the saddle less that of the adsorbed complex. The path itself starts 0.05 eV above the latter, and no barrier between those two was calculated.", "eV": {"r²SCAN+rVV10": 2.18, "CCSD(T) on a cluster": 2.46, "HSE06-D3(BJ)": 2.28, "rev-vdW-DF2": 2.01, "RPBE": 2.23, "ωB97M-V": 2.24}, "agreement": "The slab's 4 methods with dispersion span 0.27 eV, or 12% of r²SCAN+rVV10's value.", "zero_point_term_to_add_eV": {"r²SCAN+rVV10": -0.03}}, {"quantity": "saddle's energy from the gas", "definition": "The energy of the saddle less that of the reactants apart. It's negative where the saddle lies below the gas's level.", "eV": {"r²SCAN+rVV10": 1.83, "CCSD(T) on a cluster": 2.11, "HSE06-D3(BJ)": 1.89, "rev-vdW-DF2": 1.73, "RPBE": 2.47, "ωB97M-V": 1.87}, "agreement": "The slab's 4 methods with dispersion agree on the sign, and span 0.16 eV, or 9% of r²SCAN+rVV10's value. RPBE, without dispersion, has the same sign as r²SCAN+rVV10.", "zero_point_term_to_add_eV": {"r²SCAN+rVV10": -0.02}}, {"quantity": "reverse barrier", "definition": "The energy of the saddle less that of the path's end.", "eV": {"r²SCAN+rVV10": 1.84, "CCSD(T) on a cluster": 2.09, "HSE06-D3(BJ)": 1.95, "rev-vdW-DF2": 1.68, "RPBE": 2.02, "ωB97M-V": 1.95}, "agreement": "The slab's 4 methods with dispersion span 0.27 eV, or 15% of r²SCAN+rVV10's value.", "zero_point_term_to_add_eV": {"r²SCAN+rVV10": -0.02}}, {"quantity": "largest rise", "definition": "Each method's own largest rise from one state to a later one, between the reactants and the products, among the states that it calculated. In r²SCAN+rVV10 it's from the adsorbed complex to the saddle.", "eV": {"r²SCAN+rVV10": 2.18, "CCSD(T) on a cluster": 2.46, "HSE06-D3(BJ)": 2.28, "rev-vdW-DF2": 2.01, "RPBE": 2.47, "ωB97M-V": 2.24}, "agreement": "The slab's 4 methods with dispersion span 0.27 eV, or 12% of r²SCAN+rVV10's value.", "zero_point_term_to_add_eV": {"r²SCAN+rVV10": -0.03}}, {"quantity": "adsorption energy", "definition": "The energy of the adsorbed complex less that of the reactants apart. It's negative where the gas binds, before it reacts. Only places near the reacting sites were searched.", "eV": {"r²SCAN+rVV10": -0.35, "CCSD(T) on a cluster": -0.35, "HSE06-D3(BJ)": -0.4, "rev-vdW-DF2": -0.28, "RPBE": 0.24, "ωB97M-V": -0.37}, "agreement": "The slab's 4 methods with dispersion agree on the sign, and span 0.12 eV, or 34% of r²SCAN+rVV10's value. RPBE, without dispersion, has the opposite sign to r²SCAN+rVV10.", "zero_point_term_to_add_eV": {"r²SCAN+rVV10": 0.01}}, {"quantity": "reaction energy", "definition": "The energy of the products apart less that of the reactants apart. It's negative where the step releases energy. The surface after was relaxed from this path's end, and may not be in its lowest form.", "eV": {"r²SCAN+rVV10": 0.23, "CCSD(T) on a cluster": 0.25, "HSE06-D3(BJ)": 0.19, "rev-vdW-DF2": 0.23, "RPBE": 0.29, "ωB97M-V": 0.15}, "agreement": "The slab's 4 methods with dispersion agree on the sign, and span 0.08 eV, or 35% of r²SCAN+rVV10's value. RPBE, without dispersion, has the same sign as r²SCAN+rVV10.", "zero_point_term_to_add_eV": {"r²SCAN+rVV10": -0.01}}, {"quantity": "reaction energy before anything leaves", "definition": "The energy of the path's end less that of the reactants apart.", "eV": {"r²SCAN+rVV10": -0.01, "CCSD(T) on a cluster": 0.02, "HSE06-D3(BJ)": -0.07, "rev-vdW-DF2": 0.05, "RPBE": 0.45, "ωB97M-V": -0.08}, "agreement": "The slab's 4 methods with dispersion disagree on the sign, and span 0.13 eV.", "zero_point_term_to_add_eV": {"r²SCAN+rVV10": 0.0}}, {"quantity": "desorption energy of what leaves", "definition": "The energy of the products apart less that of the path's end. It includes the surface's relaxation afterwards, and no barrier to it was searched for.", "eV": {"r²SCAN+rVV10": 0.24, "CCSD(T) on a cluster": 0.23, "HSE06-D3(BJ)": 0.26, "rev-vdW-DF2": 0.18, "RPBE": -0.16, "ωB97M-V": 0.24}, "agreement": "The slab's 4 methods with dispersion agree on the sign, and span 0.08 eV, or 33% of r²SCAN+rVV10's value. RPBE, without dispersion, has the opposite sign to r²SCAN+rVV10.", "zero_point_term_to_add_eV": {"r²SCAN+rVV10": -0.01}}], "rate_constants": {"about": "log₁₀ of rates in s⁻¹ over one saddle at one site, by harmonic transition-state theory. Each takes its method's energies, and r²SCAN+rVV10's quantum vibrations of the atoms that the zero-point terms cover, with those under 50 cm⁻¹ raised to that. The spread is that of the methods with dispersion. It isn't the whole error, since tunnelling, other paths, anharmonic motion and the other atoms' entropy are left out. None is given where a barrier is too low for the theory, or from a molecule that the method binds by under 3kT. They haven't been checked against measurements, and aren't rates of growth or etching.", "tables": [{"of": "From the gas over the saddle. It's for a free site and an ideal gas at 1 Torr, and holds while adsorbed molecules mostly desorb again. None is given where they would mostly fill the site.", "rates": [{"celsius": 150, "log10_per_second": {"r²SCAN+rVV10": -21.4, "CCSD(T) on a cluster": -24.7, "HSE06-D3(BJ)": -22.0, "rev-vdW-DF2": -20.2, "RPBE": -29.0, "ωB97M-V": -21.8}, "spread_in_decades": 4.5}, {"celsius": 250, "log10_per_second": {"r²SCAN+rVV10": -17.1, "CCSD(T) on a cluster": -19.8, "HSE06-D3(BJ)": -17.6, "rev-vdW-DF2": -16.1, "RPBE": -23.2, "ωB97M-V": -17.4}, "spread_in_decades": 3.7}, {"celsius": 350, "log10_per_second": {"r²SCAN+rVV10": -14.1, "CCSD(T) on a cluster": -16.4, "HSE06-D3(BJ)": -14.5, "rev-vdW-DF2": -13.3, "RPBE": -19.3, "ωB97M-V": -14.4}, "spread_in_decades": 3.1}]}, {"of": "From the adsorbed complex over the saddle. The molecule can desorb instead, so this doesn't rank gases by how readily they react.", "rates": [{"celsius": 150, "log10_per_second": {"r²SCAN+rVV10": -13.8, "CCSD(T) on a cluster": -17.1, "HSE06-D3(BJ)": -15.0, "rev-vdW-DF2": -11.8, "RPBE": null, "ωB97M-V": -14.5}, "spread_in_decades": 5.3}, {"celsius": 250, "log10_per_second": {"r²SCAN+rVV10": -8.9, "CCSD(T) on a cluster": -11.6, "HSE06-D3(BJ)": -9.9, "rev-vdW-DF2": -7.3, "RPBE": null, "ωB97M-V": -9.4}, "spread_in_decades": 4.3}, {"celsius": 350, "log10_per_second": {"r²SCAN+rVV10": -5.6, "CCSD(T) on a cluster": -7.8, "HSE06-D3(BJ)": -6.4, "rev-vdW-DF2": -4.2, "RPBE": null, "ωB97M-V": -6.0}, "spread_in_decades": 3.6}]}, {"of": "Backwards from the path's end over the saddle. The molecule can desorb instead, so this doesn't rank gases by how readily they react.", "rates": [{"celsius": 150, "log10_per_second": {"r²SCAN+rVV10": -10.1, "CCSD(T) on a cluster": -13.1, "HSE06-D3(BJ)": -11.4, "rev-vdW-DF2": -8.2, "RPBE": null, "ωB97M-V": -11.4}, "spread_in_decades": 4.9}, {"celsius": 250, "log10_per_second": {"r²SCAN+rVV10": -6.0, "CCSD(T) on a cluster": -8.4, "HSE06-D3(BJ)": -7.0, "rev-vdW-DF2": -4.4, "RPBE": null, "ωB97M-V": -7.0}, "spread_in_decades": 4.0}, {"celsius": 350, "log10_per_second": {"r²SCAN+rVV10": -3.1, "CCSD(T) on a cluster": -5.1, "HSE06-D3(BJ)": -4.0, "rev-vdW-DF2": -1.8, "RPBE": null, "ωB97M-V": -4.0}, "spread_in_decades": 3.3}]}]}, "states": {"about": "All of these are r²SCAN+rVV10's, unless a key names another method. An atom's number is its place in the cell, and a bonded neighbour is any atom within about 1.3 times the sum of the covalent radii, which at a saddle can be a mere contact. Energies count from the surface before the step, with any arriving gas far away. An imaginary wavenumber is from DFT's curvature along a direction that the optimiser's model gave, so its size is a lower limit. A slab's gap and edges are those of the whole thin slab at its k-points, surface states and underside included, so they aren't the material's own. Where a molecule has no bound empty level, its LUMO is a state of its box. The dipole is the whole cell's, and is positive where its positive end is on top.", "in_order": [{"state": "the surface before the step", "is": "a minimum", "lengths_Å": {"F102–Si82": 1.57}, "bonded_neighbours_Å": {"Si82": "F102 1.57, O86 1.61, O80 1.61, O58 1.62", "F102": "Si82 1.57"}, "bader_charges_e": {"Si82": 3.37, "F102": -0.86}, "gap_eV": {"r²SCAN+rVV10": 7.07, "HSE06-D3(BJ)": 8.23}, "band_edges_from_the_vacuum_eV": {"r²SCAN+rVV10": {"highest_filled": -9.39, "lowest_empty": -2.32}, "HSE06-D3(BJ)": {"highest_filled": -10.29, "lowest_empty": -2.06}}, "dipole_e_Å": -1.07}, {"state": "the arriving gas", "is": "a molecule of PCl₃", "lengths_Å": {"P105–Cl106": 2.06}, "bonded_neighbours_Å": {"P105": "Cl107 2.06, Cl106 2.06, Cl108 2.06", "Cl106": "P105 2.06"}, "bader_charges_e": {"P105": 1.64, "Cl106": -0.55}, "homo_lumo_gap_eV": {"r²SCAN+rVV10": 5.21, "HSE06-D3(BJ)": 6.04}}, {"state": "the adsorbed complex", "is": "a minimum off the path, the lowest that was found with the gas whole, which may lie at another site", "energy_eV": -0.35, "lengths_Å": {"P105–Cl106": 2.07, "P105–F97": 3.2, "Cl106–Si82": 3.69}, "bonded_neighbours_Å": {"Si82": "F102 1.57, O80 1.61, O86 1.61, O58 1.62", "F97": "Si73 1.58", "P105": "Cl108 2.05, Cl107 2.05, Cl106 2.07", "Cl106": "P105 2.07"}, "bader_charges_e": {"Si82": 3.37, "F97": -0.87, "P105": 1.64, "Cl106": -0.53, "sum over the atoms from the gas": 0.02}, "gap_eV": {"r²SCAN+rVV10": 5.09, "HSE06-D3(BJ)": 5.96}, "dipole_e_Å": -1.06}, {"state": "the path's start", "is": "a minimum", "energy_eV": -0.3, "lengths_Å": {"Cl106–Si82": 3.67, "P105–F102": 3.78, "P105–Cl106": 2.07, "F102–Si82": 1.57}}, {"state": "the saddle", "is": "a saddle", "energy_eV": 1.83, "lengths_Å": {"Cl106–Si82": 2.41, "P105–F102": 2.04, "P105–Cl106": 2.59, "F102–Si82": 1.72}, "angles_deg": {"P105–Cl106–Si82": 84, "F102–Si82–Cl106": 78, "Cl106–P105–F102": 69, "Si82–F102–P105": 126}, "imaginary_wavenumber_per_cm": 109, "bonded_neighbours_Å": {"Si82": "O80 1.61, O86 1.62, O58 1.67, F102 1.72, Cl106 2.41", "F102": "Si82 1.72, P105 2.04", "P105": "Cl107 2.01, Cl108 2.06, Cl106 2.59, F102 2.04", "Cl106": "Si82 2.41, P105 2.59"}, "bader_charges_e": {"Si82": 3.33, "F102": -0.82, "P105": 1.67, "Cl106": -0.63}, "gap_eV": {"r²SCAN+rVV10": 2.91, "HSE06-D3(BJ)": 3.78}, "dipole_e_Å": -0.53}, {"state": "the path's end", "is": "a minimum", "energy_eV": -0.01, "lengths_Å": {"Cl106–Si82": 2.02, "P105–F102": 1.59, "P105–Cl106": 4.09, "F102–Si82": 4.87}, "bonded_neighbours_Å": {"Si82": "O86 1.61, O80 1.61, O58 1.62, Cl106 2.02", "F102": "P105 1.59", "P105": "F102 1.59, Cl107 2.05, Cl108 2.05", "Cl106": "Si82 2.02"}, "bader_charges_e": {"Si82": 3.3, "F102": -0.82, "P105": 1.94, "Cl106": -0.77}, "gap_eV": {"r²SCAN+rVV10": 5.38, "HSE06-D3(BJ)": 6.25}, "dipole_e_Å": -0.91}, {"state": "the surface after the step", "is": "a minimum", "lengths_Å": {"Cl106–Si82": 2.01}, "bonded_neighbours_Å": {"Si82": "O86 1.61, O80 1.61, O58 1.62, Cl106 2.01", "Cl106": "Si82 2.01"}, "bader_charges_e": {"Si82": 3.3, "Cl106": -0.77}, "gap_eV": {"r²SCAN+rVV10": 6.83, "HSE06-D3(BJ)": 7.82}, "band_edges_from_the_vacuum_eV": {"r²SCAN+rVV10": {"highest_filled": -9.06, "lowest_empty": -2.23}, "HSE06-D3(BJ)": {"highest_filled": -9.79, "lowest_empty": -1.97}}, "dipole_e_Å": -0.99}, {"state": "the leaving gas", "is": "a molecule of PCl₂F", "lengths_Å": {"P105–F102": 1.58}, "bonded_neighbours_Å": {"F102": "P105 1.58", "P105": "F102 1.58, Cl107 2.05, Cl108 2.05"}, "bader_charges_e": {"F102": -0.81, "P105": 1.94}, "homo_lumo_gap_eV": {"r²SCAN+rVV10": 5.47, "HSE06-D3(BJ)": 6.34}}]}, "structures": {"about": "Positions in Å of the reacting groups and the atoms that hold them, with the vacuum along +z. The minima and saddles are r²SCAN+rVV10's. The slab is periodic in its plane, so two bonded atoms may be printed a cell apart.", "the path's start": "O58 3.66 1.54 11.71; O80 2.19 3.58 12.39; Si82 3.50 2.73 12.79; O86 4.80 3.67 12.83; F102 3.31 2.11 14.22; P105 2.47 4.54 16.98; Cl106 2.99 5.46 15.20; Cl107 4.10 3.33 17.26; Cl108 1.08 3.20 16.33", "the saddle": "O58 3.67 1.57 11.78; O80 2.17 3.51 12.36; Si82 3.49 2.77 12.92; O86 4.93 3.50 12.80; F102 3.15 1.57 14.10; P105 2.31 1.90 15.93; Cl106 3.21 4.10 14.91; Cl107 4.03 1.66 16.96; Cl108 1.71 -0.07 15.84", "the path's end": "O58 3.66 1.58 11.69; O80 2.18 3.60 12.39; Si82 3.48 2.75 12.80; O86 4.77 3.71 12.84; F102 0.96 -0.86 14.88; P105 0.59 -0.64 16.41; Cl106 3.22 1.94 14.63; Cl107 2.25 -1.52 17.24; Cl108 -0.79 -2.14 16.59"}, "run_times": ["search for a molecule's low forms with the learned potential OrbMol-v2, 2 runs (4 atoms): 9 to 13 s each on 8 vCPUs (AMD EPYC, Intel Xeon).", "search for the step's paths with the learned potential PET-MAD and D3(BJ) (108 atoms): 2,315 s on 16 vCPUs (AMD EPYC).", "r²SCAN+rVV10 relaxation, with the learned potential PET-MAD choosing the steps, 7 runs (104 to 108 atoms): 36 to 163 s each on 16 vCPUs (AMD EPYC, Intel Xeon).", "r²SCAN+rVV10 single point, with a search for lower electronic states, 10 runs (104 to 108 atoms): 45 to 141 s each on 16 vCPUs (AMD EPYC, AMD EPYC 9755, Intel Xeon).", "r²SCAN+rVV10 relaxation of a molecule in the DFT code, with the learned potential PET-MAD choosing the steps, 3 runs (4 atoms): 15 to 23 s each on 8 vCPUs (AMD EPYC, AMD EPYC 9755, Intel Xeon).", "r²SCAN+rVV10 single point of a molecule in the DFT code, with a search for lower electronic states, 5 runs (4 atoms): 28 to 61 s each on 8 vCPUs (AMD EPYC, AMD EPYC 9755, Intel Xeon).", "r²SCAN+rVV10 search for saddles and their ends in the DFT code, with the learned potential PET-MAD choosing the steps (108 atoms): 1,054 s on 16 vCPUs (AMD EPYC).", "rev-vdW-DF2 single point of a molecule in the DFT code, with a search for lower electronic states, 4 runs (4 atoms): 27 to 46 s each on 8 vCPUs (Intel Xeon).", "RPBE single point of a molecule in the DFT code, with a search for lower electronic states, 4 runs (4 atoms): 15 to 30 s each on 8 vCPUs (Intel Xeon).", "HSE06-D3(BJ) single point of a molecule in the DFT code, with a search for lower electronic states, 4 runs (4 atoms): 26 to 46 s each on 8 vCPUs (AMD EPYC 9755, Intel Xeon).", "ωB97M-V single point of a molecule in the DFT code, with a search for lower electronic states, 4 runs (4 atoms): 54 to 146 s each on 8 vCPUs (AMD EPYC, AMD EPYC 9755, Intel Xeon).", "rev-vdW-DF2 single point, with a search for lower electronic states, 3 runs (104 atoms): 32 to 58 s each on 16 vCPUs (AMD EPYC).", "RPBE single point, with a search for lower electronic states, 3 runs (104 atoms): 19 to 37 s each on 16 vCPUs (AMD EPYC).", "HSE06-D3(BJ) single point, with a search for lower electronic states, 2 runs (104 atoms): 16 to 18 s each on one H200.", "ωB97M-V single point, with a search for lower electronic states, 2 runs (104 atoms): 29 to 30 s each on one H200.", "rev-vdW-DF2 single points on 4 structures in the DFT code, with a search for lower electronic states (108 atoms): 423 s on 16 vCPUs (Intel Xeon Platinum 8259CL).", "RPBE single points on 4 structures in the DFT code, with a search for lower electronic states (108 atoms): 110 s on 16 vCPUs (AMD EPYC).", "HSE06-D3(BJ) single points on 4 structures in the DFT code, with a search for lower electronic states (108 atoms): 58 s on one H100.", "ωB97M-V single points on 4 structures in the DFT code, with a search for lower electronic states (108 atoms): 115 s on one H100.", "r²SCAN+rVV10 force constants by finite differences in the DFT code, 5 runs (104 to 108 atoms): 197 to 853 s each on 16 vCPUs (AMD EPYC, AMD EPYC 9755).", "r²SCAN+rVV10 force constants by finite differences in the DFT code, 2 runs (4 atoms): 132 to 139 s each on 8 vCPUs (AMD EPYC 9755, Intel Xeon).", "search for bound states with the learned potential PET-MAD and D3(BJ) (108 atoms): 363 s on 16 vCPUs (AMD EPYC).", "HSE06-D3(BJ) single point, with a search for lower electronic states (104 atoms): 127 s on 16 vCPUs (AMD EPYC).", "ωB97M-V single point, with a search for lower electronic states (104 atoms): 360 s on 16 vCPUs (AMD EPYC).", "search for low forms with the learned potential PET-MAD and D3(BJ) (104 atoms): 664 s on 16 vCPUs (AMD EPYC).", "r²SCAN+rVV10 relaxation of a molecule in the DFT code, with the learned potential OrbMol-v2 choosing the steps, 2 runs (4 atoms): 22 to 41 s each on 16 vCPUs (AMD EPYC, Intel Xeon).", "single points of a molecule or a capped cluster in HSE06-D3(BJ), ωB97M-V, r²SCAN+rVV10, in a triple-zeta basis, in the DFT code, 7 runs (4 to 12 atoms): 5 to 23 s each on 8 vCPUs (AMD EPYC, AMD EPYC 9755, Intel Xeon).", "CCSD(T) of a molecule or a capped cluster in a triple-zeta basis, with MP2 in a quadruple-zeta one, in the DFT code, 4 runs (4 to 8 atoms): 10 to 42 s each on 8 vCPUs (AMD EPYC, AMD EPYC 9755, Intel Xeon).", "CCSD(T) of a molecule or a capped cluster in a triple-zeta basis, with MP2 in a quadruple-zeta one, in the DFT code, 3 runs (12 atoms): 34 to 52 s each on 16 vCPUs (AMD EPYC, AMD EPYC 9755, Intel Xeon 6975P-C)."]}